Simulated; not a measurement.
{"formula": "InSn2Bi", "space_group": "I-42d", "property": "electric field gradients and quadrupole couplings", "method": {"name": "r²SCAN+rVV10", "program": "dft", "known_error": "In our tests on 74 crystals, 83 quadrupole couplings of various elements lay typically 10% from the measured ones, and within 25% four times in five, though small ones can be far off."}, "notes": ["The gradients are for atoms at rest. Vzz is the tensor's principal value of largest size. A coupling is the size of eQVzz/h, for the isotope's tabulated quadrupole moment Q (Stone, IAEA, INDC(NDS)-0833, 2021, and for Bi arXiv:2503.19488). The gradients are calculated with harder PAW data than usual, which can change the gradients at elements other than Bi by about a tenth.", "Spin–orbit coupling is left out, which can move the gradients at and beside In, Sn and Bi. In our tests it moved some heavy elements' by next to nothing, and Bi's in Bi₂Se₃ by over half."], "caution": "Some of these results are doubtful; see the notes after them.", "values": {"sites": {"In": {"Vzz_1e21_V_per_m2": -0.94, "asymmetry": 0.0, "isotope": "115In", "quadrupole_coupling_size_MHz": 17.6, "highest_NQR_line_MHz": 2.94}, "Sn": {"Vzz_1e21_V_per_m2": -22.6, "asymmetry": 0.59}, "Bi": {"Vzz_1e21_V_per_m2": 1.85, "asymmetry": 0.0, "Vzz_axis": "along c", "isotope": "209Bi", "quadrupole_coupling_size_MHz": 18.8, "highest_NQR_line_MHz": 3.14}}}, "structure": {"cell": {"a": 6.64, "c": 13.374}, "sites": [["In", "4a", 0, 0, 0], ["Sn", "8d", 0.2331, 0.25, 0.125], ["Bi", "4b", 0, 0, 0.5]], "relaxed_in": "r²SCAN+rVV10", "starting_structure": "a calculated one from the Alexandria database"}, "ground_state": {"method": "r²SCAN+rVV10", "program": "dft", "energy_above_hull_meV_per_atom": 101, "magnetic_order": "none"}, "notes_on_the_results": {"notes": ["At Bi, a coarser mesh of k-points changes the gradient by 12%.", "By Löwdin's projections, Bi's p orbital along the axis of Vzz holds 1.07 electrons, and the two across it 1.07 each on average. These counts move charge from anions to cations, so they compare only between sites with like neighbours, and to about 0.03 electron. In our tests an imbalance of under 0.2 electron followed the gradient poorly.", "At In and Sn, a coarser mesh of k-points may change the gradient by up to a quarter, or by 0.04 × 10²¹ V/m² where it is small.", "The remaining notes are on the crystal's structure and ground state.", "Spin–orbit coupling takes the ground state's density of states at the Fermi level from 0.11 to 0.13 per eV per atom."]}, "run_times": {"this_property": ["r²SCAN+rVV10 single point with electric field gradients, 2 runs (8 atoms, 800 eV cutoff): 38 s (800 k-points) and 58 s (1,600 k-points) on 16 vCPUs (AMD EPYC).", "r²SCAN+rVV10 single point (8 atoms, 392 k-points): 26 s on 4 vCPUs (AMD EPYC).", "Together these used 27 vCPU-minutes."]}}